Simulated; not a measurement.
{"kind": "a ferroelectric domain wall in a random alloy", "material": "Zn₀.₆₆₇Mg₀.₃₃₃O", "phase": "wurtzite (P6₃mc), whose non-polar parent has flat hexagonal layers. That phase is assumed, and needn't be the stable one, nor switch in practice", "condition": "on its own relaxed lattice", "wall": "180° wall on (21-30), an IDB* with a kink every 2½ cells, whose step moves those kinks", "method": "Plane-wave PAW DFT at 0 K, with no applied field and no zero-point energy, in the DFT code, whose builds are named with the runs below. The main method is r²SCAN+rVV10, on whose forces the structures were relaxed. The periodic cell has 216 sites and two walls, and is 29 Å long. It holds one random arrangement (number 2), with the guests spread evenly over the planes, and its lattice is the single domain's, relaxed in the host's shape. The wall's energy is the mean of four walls, from two cells in which the domains have changed places, so that the alloy's local preference for either domain cancels. One wall was then put at four places, 1.1 Å apart, which climbing elastic bands join. The learned potential PET-MAD proposed starts and steps. It relaxed 6 shaken copies of each single domain, 11 of each place of the wall and several starting paths for each band, and DFT tried the lowest. A copy of a single domain in which a row had reversed wasn't counted, though in a rich alloy one can be lower. The values in r²SCAN, PBEsol, LDA and HSE06 are single points on the main method's structures, stretched as each one's lattice of the pure host is, which tend to agree better than separate relaxations would. In a rich alloy the pure host's stretch leaves the other methods under stress. The DFT code's energies are on a shifted 2×2×1 k-mesh, at a cutoff of 540 eV (510 in HSE06). Its search for lower electronic states was on for each of those points, which were closed shells, without spin. Each step reverses only two columns, so its barrier goes by the few cations in those, and no mean is given.", "numerical_checks": "One arrangement in a small cell is only a sample. Along one series of AlScN the wall's energy strayed from a smooth trend by up to about 20%. Barriers hold only for the cell that is named, since in AlN eight lone defects' effects on one changed by 100% of their mean size, on average, in a cell of twice the area.", "series": ["The 180° wall on (21-30), an IDB* with a kink every 2½ cells, whose step moves those kinks, in ZnO alloyed with Mg, in arrangement 2, changing the share of its Zn that is replaced", "The 180° wall on (21-30), an IDB* with a kink every 2½ cells, whose step moves those kinks, in ZnO with about 33% of its Zn replaced, in arrangement 2, changing the guests"], "lab_check": "No measured barrier or binding energy was found, nor any directly measured wall energy, so those are unchecked. The main method met five of six marks on walls' structure and gap, which were set beforehand. At GaN's (10-10) wall one domain's Ga layers lie 7.5 pm along c from the other's N layers, against a measured 8 ± 1 (7% less), and the wall expands by 4.7 pm, against 0 ± 4, which is the miss (1.7% of the planes' spacing; Labat et al., doi:10.1021/acsnano.5b03857). That plane is lower than (11-20), as is seen. The gap there is unchanged within 0.4%, where luminescence suggests a fall of 0.55% (arXiv:1607.04036). That met its mark only barely, so small changes of a gap shouldn't be trusted. In GaN with 31% Sc, the steps between facing columns are 2% larger for the metals, and 15% smaller for N, than those imaged in a film that its authors modelled at that share (arXiv:2312.08645).", "wall_energy_mJ_per_m2": {"r²SCAN+rVV10": 191, "r²SCAN": 175, "PBEsol": 171, "LDA": 195, "HSE06": 155}, "agreement": "The methods agree on the sign of the wall's energy, and span 21% of the largest value.", "frame": "The wall lies in the xy plane, with the domain A above it and B below, and a step moves it upwards, so that B grows. From the non-polar parent, A's cations are shifted against its anions towards +x, and B's towards −x, and at a 90° wall both towards +z as well. A row is a line of atoms along x.", "steps": [{"band": 1, "cations_in_the_rows_that_reverse": {"Zn": 3, "Mg": 1}, "barrier_upwards_and_downwards_eV": {"r²SCAN+rVV10": [0.419, 0.437], "r²SCAN": [0.415, 0.433], "PBEsol": [0.409, 0.428], "LDA": [0.446, 0.466], "HSE06": [0.407, 0.43]}}, {"band": 2, "cations_in_the_rows_that_reverse": {"Mg": 2, "Zn": 2}, "barrier_upwards_and_downwards_eV": {"r²SCAN+rVV10": [0.57, 0.55], "r²SCAN": [0.572, 0.552], "PBEsol": [0.529, 0.511], "LDA": [0.558, 0.544], "HSE06": [0.579, 0.562]}}, {"band": 3, "cations_in_the_rows_that_reverse": {"Zn": 3, "Mg": 1}, "barrier_upwards_and_downwards_eV": {"r²SCAN+rVV10": [0.425, 0.467], "r²SCAN": [0.423, 0.464], "PBEsol": [0.425, 0.455], "LDA": [0.472, 0.486], "HSE06": [0.424, 0.455]}}], "in_r²SCAN+rVV10": {"lattice_Å": {"a": 3.239, "c": 5.157}, "shift_between_the_domains_as_a_share_of_the_pure_host's": 0.964, "wall's_area_in_the_cell_Å2": 88.4, "pure_host's_wall_energy_mJ_per_m2": 209, "bonds_and_charges": {"about": "An ion's neighbours are the counter-ions within 1.27 times the mean of its three shortest bonds.", "in_a_single_domain": {"Mg": {"ions_by_number_of_neighbours": {"4": 36}, "shortest_mean_longest_bond_Å": [1.949, 1.96, 1.976], "least_and_most_Bader_charge": [1.73, 1.74]}, "O": {"least_and_most_Bader_charge": [-1.71, -1.29]}, "Zn": {"ions_by_number_of_neighbours": {"4": 72}, "shortest_mean_longest_bond_Å": [1.955, 1.971, 1.99], "least_and_most_Bader_charge": [1.26, 1.29]}}, "within_2.9_Å_of_the_walls": {"Mg": {"ions_by_number_of_neighbours": {"4": 16}, "shortest_mean_longest_bond_Å": [1.931, 1.958, 2.007], "least_and_most_Bader_charge": [1.73, 1.74]}, "O": {"least_and_most_Bader_charge": [-1.62, -1.29]}, "Zn": {"ions_by_number_of_neighbours": {"4": 32}, "shortest_mean_longest_bond_Å": [1.931, 1.97, 2.044], "least_and_most_Bader_charge": [1.27, 1.29]}}}}, "gap_on_the_k-mesh,_which_misses_Γ,_in_a_single_domain_and_with_the_walls_eV": {"r²SCAN+rVV10": [2.72, 2.72], "HSE06": [3.94, 3.95]}, "structure_in_r²SCAN+rVV10": {"about": "The atoms within 2.9 Å of the plane where the domains were joined, in Å.", "cell": [[10.314, 0.0, 0.0], [0.0, 8.57, 0.0], [0.029, 3.052, 28.763]], "atoms": ["Mg -0.342 2.462 -2.861", "O 2.855 2.455 -2.868", "Mg 4.827 2.449 -2.847", "O 8.005 2.460 -2.875", "Zn 2.236 4.290 -2.508", "O 0.259 4.285 -2.501", "Zn 7.384 4.294 -2.497", "O 5.410 4.291 -2.529", "Zn -0.344 7.967 -1.777", "O 2.869 7.957 -1.804", "Mg 4.835 7.982 -1.806", "O 7.986 7.955 -1.793", "Zn 2.251 1.205 -1.498", "O 0.223 1.235 -1.464", "Zn 7.426 1.230 -1.480", "O 5.402 1.231 -1.457", "Zn -0.296 4.944 -0.747", "O 2.823 4.915 -0.762", "Zn 4.866 4.921 -0.764", "O 7.983 4.915 -0.746", "Mg 2.278 6.734 -0.404", "O 0.286 6.752 -0.384", "Zn 7.405 6.724 -0.389", "O 5.362 6.758 -0.385", "Mg 0.309 1.840 0.394", "O 2.308 1.826 0.385", "Mg 5.484 1.855 0.389", "O 7.490 1.837 0.398", "Zn 2.884 3.647 0.728", "O -0.245 3.664 0.745", "Zn 8.043 3.663 0.777", "O 4.917 3.666 0.743", "Zn 0.330 7.359 1.494", "O 2.371 7.350 1.452", "Mg 5.442 7.355 1.479", "O 7.444 7.347 1.474", "Zn 2.927 0.618 1.802", "O -0.265 0.613 1.798", "Zn 8.072 0.591 1.803", "O 4.902 0.629 1.789", "Zn 0.356 4.294 2.489", "O 2.333 4.281 2.498", "Mg 5.480 4.294 2.493", "O 7.449 4.282 2.524", "Zn 2.931 6.121 2.857", "O -0.266 6.120 2.867", "Zn 8.070 6.120 2.861", "O 4.905 6.119 2.877"]}, "run_times": ["r²SCAN+rVV10 relaxation of the unit cell, with starts or steps proposed by the learned potential PET-MAD, and its Berry phases (4 atoms): 22 s on 8 vCPUs (AMD EPYC).", "r²SCAN+rVV10 relaxations and elastic bands of a clean wall in the DFT code, with starts or steps proposed by the learned potential PET-MAD (108 atoms): 1,025 s on 8 vCPUs (AMD EPYC).", "r²SCAN+rVV10 single points, with a search for lower electronic states (108 atoms): 145 s on 8 vCPUs (AMD EPYC).", "r²SCAN+rVV10 relaxations of the alloy's two single domains, in the DFT code, with starts or steps proposed by the learned potential PET-MAD (216 atoms): 361 s on 16 vCPUs (Intel Xeon 6975P-C).", "r²SCAN+rVV10 relaxations of the alloy with the wall at one place, in the DFT code, with starts or steps proposed by the learned potential PET-MAD, 5 runs (216 atoms): 195 to 381 s each on 16 vCPUs (AMD EPYC, Intel Xeon).", "r²SCAN+rVV10 elastic bands of one step of the wall, in the DFT code, with starts or steps proposed by the learned potential PET-MAD, 3 runs (216 atoms): 1,302 to 1,724 s each on 16 vCPUs (Intel Xeon).", "r²SCAN+rVV10 single points, with a search for lower electronic states (216 atoms): 1,091 s on 16 vCPUs (Intel Xeon).", "r²SCAN relaxation of the unit cell, with starts or steps proposed by the learned potential PET-MAD, and its Berry phases (4 atoms): 23 s on 8 vCPUs (AMD EPYC).", "r²SCAN single points, with a search for lower electronic states (216 atoms): 808 s on 16 vCPUs (Intel Xeon).", "PBEsol relaxation of the unit cell, with starts or steps proposed by the learned potential PET-MAD, and its Berry phases (4 atoms): 19 s on 8 vCPUs (AMD EPYC).", "PBEsol single points, with a search for lower electronic states (216 atoms): 511 s on 16 vCPUs (Intel Xeon).", "LDA relaxation of the unit cell, with starts or steps proposed by the learned potential PET-MAD, and its Berry phases (4 atoms): 22 s on 8 vCPUs (AMD EPYC).", "LDA single points, with a search for lower electronic states (216 atoms): 668 s on 16 vCPUs (Intel Xeon).", "HSE06 relaxation of the unit cell, with starts or steps proposed by the learned potential PET-MAD (4 atoms): 25 s on 8 vCPUs (AMD EPYC).", "HSE06 single points, with a search for lower electronic states (216 atoms): 16,360 s on 32 vCPUs (Intel Xeon)."]}